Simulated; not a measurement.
{"formula": "CoRh2Ir", "space_group": "Pmmm", "property": "Mössbauer parameters", "of": {"nucleus": "193Ir"}, "method": {"name": "r²SCAN", "program": "dft", "known_error": "These runs use the DFT code's usual PAW data, as the ground state did."}, "notes": ["The hyperfine field rests on the calculated magnetic order, leaves out its orbital and dipolar parts, which can be as large, and isn't given as a value. It has hardly been tested at this nucleus, and may be several times off.", "Spin–orbit coupling is left out, which can move the gradients at and beside Ir. In our tests it moved some heavy elements' by next to nothing, and Bi's in Bi₂Se₃ by over half.", "The gradients are those of the magnetic state, whose order, uneven filling of the orbitals or slight distortion can give a site a gradient or an asymmetry that the structure's symmetry forbids.", "The remaining notes are on the crystal's structure and ground state.", "r²SCAN puts the magnetic metals Cr, Fe and Co too low in energy beside many of their compounds, so one that has been made can seem unstable, most of all where that element is among its competing phases.", "r²SCAN can give a metal moments that are too large, or that the real one lacks, and can choose the wrong order."], "values": {"sites": {"Ir": {"isomer_shift_mm_per_s": 0.73, "quadrupole_splitting_mm_per_s": 0.36, "Vzz_1e21_V_per_m2": 2.31, "asymmetry": 0.08, "Vzz_axis": "along b", "contact_hyperfine_field_T": null}}}, "structure": {"cell": {"a": 2.673, "b": 3.766, "c": 5.276}, "sites": [["Co", "1a", 0, 0, 0], ["Rh", "2t", 0.5, 0.5, 0.2447], ["Ir", "1c", 0, 0, 0.5]], "relaxed_in": "r²SCAN", "starting_structure": "a calculated one from the Alexandria database"}, "ground_state": {"method": "r²SCAN", "program": "dft", "energy_above_hull_meV_per_atom": 58, "magnetic_order": "antiferromagnetic"}, "notes_on_the_results": {"notes": ["The parameters are for atoms at rest. Velocities are for the γ ray of 73 keV. The splitting has the sign of eQVzz, for the ground level's tabulated quadrupole moment Q of +751 mb (Stone, IAEA, INDC(NDS)-0833, 2021).", "At Ir, a coarser mesh of k-points changes the quadrupole splitting by 0.02 mm/s.", "At Ir the calculation gives a contact hyperfine field of zero.", "By Löwdin's projections in the DFT code, Ir's d orbitals hold 7.86 electrons, and dxy + dx²−y² − (dxz + dyz)/2 − dz² is +0.02, with z along the axis of Vzz. These counts move charge from anions to cations, so they compare only between sites with like neighbours, and to about 0.03 electron. A positive imbalance makes Vzz more positive, but uneven p orbitals, which aren't counted, often outweigh it.", "The isomer shift is against Ir metal, from the density at the nucleus by a straight line that is fitted to the measured shifts of 7 sites. So few sites make the known error itself unsure, and five of them are complex ions, which we calculated in salts of our own choice."]}, "run_times": {"this_property": ["r²SCAN single point with electric field gradients (8 atoms, 3,680 k-points, spin-polarised): 1.8 min on 16 vCPUs (Intel Xeon).", "r²SCAN single point with electric field gradients on a coarser k-mesh as a check (8 atoms, 1,768 k-points, spin-polarised): 93 s on 16 vCPUs (Intel Xeon).", "r²SCAN single point (8 atoms, 2,000 k-points, spin-polarised): 63 s on 16 vCPUs (Intel Xeon).", "Together these used 70 vCPU-minutes."]}}